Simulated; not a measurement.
{"material": "amorphous Si₂₉As₂₇Ge₉Se₃₅", "nominal_atomic_percent": {"As": 27.0, "Ge": 9.0, "Se": 35.0, "Si": 29.0}, "how_its_cells_were_made": "A learned potential (a NEP) cooled 6 melts of about 100 atoms (starting temperature 1200 K) at 0.7 K/ps, under 0.3 GPa, and another, PET-MAD, annealed them. VASP, in r²SCAN+rVV10 without spin, then relaxed each glass's atoms and volume at 0 K. The melts were cooled under a load, which was chosen to bring six trial glasses near their measured densities. So fast a quench leaves more disorder than a real glass has, and the composition may really crystallise or unmix.", "cell": "Number 5 of 6. One cell's values scatter about the glass's.", "atoms_in_the_cell": {"As": 26, "Ge": 9, "Se": 34, "Si": 28}, "structure": {"method": "A learned potential's quench, last relaxed in r²SCAN+rVV10 by our DFT code.", "cubic_cell_side_angstrom": 13.905, "positions_angstrom": {"As": [[0.86, 4.45, 3.09], [4.24, 2.81, 2.06], [0.32, 6.53, 0.45], [7.52, 0.6, 11.49], [5.85, 10.85, 11.11], [8.17, 10.51, 11.93], [2.18, 8.3, 3.56], [13.7, 9.87, 0.69], [8.97, 9.41, 9.87], [9.3, 4.03, 4.29], [5.22, 7.15, 9.89], [4.8, 2.14, 6.33], [7.89, 11.46, 5.03], [0.65, 6.22, 10.26], [3.52, 9.42, 1.81], [6.32, 0.16, 1.42], [1.91, 4.84, 13.51], [12.84, 12.6, 6.54], [3.97, 1.79, 12.61], [11.13, 10.87, 7.02], [3.99, 0.38, 2.24], [2.42, 12.09, 13.23], [1.22, 8.41, 13.12], [8.02, 6.11, 8.52], [7.47, 2.5, 3.89], [4.64, 11.14, 3.2]], "Ge": [[13.5, 11.14, 4.52], [4.56, 6.05, 7.75], [0.57, 0.86, 7.99], [2.73, 11.74, 9.49], [9.29, 11.45, 8.52], [8.62, 0.01, 4.2], [11.61, 10.11, 3.13], [4.19, 3.65, 8.22], [10.32, 3.63, 2.05]], "Se": [[5.86, 3.17, 9.88], [12.99, 3.83, 12.6], [9.46, 8.04, 5.76], [3.75, 5.98, 0.87], [9.59, 12.97, 2.22], [13.4, 10.13, 10.36], [3.38, 8.76, 10.16], [6.09, 9.19, 6.94], [1.58, 2.89, 4.77], [7.22, 12.58, 7.98], [2.17, 2.89, 9.35], [10.6, 0.5, 5.48], [1.08, 13.68, 10.32], [0.83, 1.33, 0.69], [4.43, 13.8, 9.15], [8.43, 2.56, 7.62], [1.18, 12.43, 3.15], [6.53, 7.88, 3.47], [12.38, 7.78, 3.73], [11.0, 4.83, 9.21], [4.33, 5.43, 4.46], [10.48, 12.89, 9.94], [13.67, 4.55, 6.94], [7.6, 10.24, 1.16], [8.81, 2.47, 0.59], [11.01, 13.53, 13.05], [2.62, 11.74, 7.03], [12.45, 1.65, 9.05], [7.86, 5.33, 12.27], [10.61, 5.8, 1.17], [2.58, 7.01, 6.88], [12.24, 7.88, 7.64], [11.98, 1.96, 2.07], [11.43, 7.44, 12.09]], "Si": [[10.31, 0.8, 1.0], [0.55, 10.84, 6.72], [6.64, 5.63, 6.62], [0.04, 9.22, 8.31], [7.07, 8.28, 8.83], [0.16, 8.13, 2.31], [9.98, 10.25, 5.03], [6.8, 10.16, 3.3], [2.75, 6.06, 2.91], [1.75, 11.0, 1.43], [12.18, 5.67, 13.4], [12.89, 5.93, 8.6], [6.41, 12.93, 10.09], [3.79, 3.21, 4.4], [7.21, 7.68, 5.6], [5.85, 11.72, 1.2], [5.72, 0.19, 13.0], [10.18, 2.63, 6.11], [2.98, 1.08, 10.55], [6.87, 3.27, 6.09], [9.18, 12.79, 11.8], [2.81, 0.35, 0.2], [6.85, 5.19, 10.41], [1.77, 7.77, 8.86], [11.86, 3.36, 7.68], [1.94, 3.23, 1.37], [13.53, 8.06, 11.41], [4.82, 11.91, 13.02]]}}, "density": {"method": "The volume that VASP's r²SCAN+rVV10 gave after the learned potential's quench.", "known_error": "It was about 4% under the measured density in 32 chalcogenide glasses and films.", "g_per_cm3": 3.75}, "thermal_conductivity": {"method": "Calculated by the harmonic theory of Allen and Feldman, in r²SCAN+rVV10 without spin, by our plane-wave PAW DFT code. That relaxed the cell's atoms again at its volume, to 0.003 eV/Å, and found its force constants by perturbation theory, at 300 eV and Γ. They were interpolated to 4×4×4 wavevectors, with the long-ranged forces of the Born charges. A mode's diffusivity sums its couplings to the others by the heat flux, and we gave that sum's delta function a Gaussian's standard deviation of 0.55 meV, which is four spacings of the lower half of the modes. The modes have Bose–Einstein statistics, and the structure is frozen at every temperature. Anharmonicity, the long free paths of sound waves, any electrons' heat and a film's interfaces are left out.", "known_error": "It usually reads low, and it failed its check on changes. For about 35 chalcogenide glasses and films at room temperature, it gave a median of about 0.75 of the measured value, and 0.6 to 1.15 for eight in ten. Most bulk selenides read about 0.7, as did Ge₂Sb₂Te₅, the best-measured film, while one laboratory's films and two Te-rich glasses mostly read high. It followed the changes among bulk Ge–Ga–Se glasses, but among like tellurides it did worse than assuming none. Other temperatures are unchecked, and many such glasses soften or crystallise below 600 K.", "at_300_k_w_per_m_k": 0.176, "along_x_y_and_z_at_300_k_w_per_m_k": [0.167, 0.183, 0.179], "by_temperature_w_per_m_k": {"100 K": 0.151, "150 K": 0.164, "200 K": 0.171, "250 K": 0.174, "300 K": 0.176, "400 K": 0.179, "500 K": 0.18, "600 K": 0.18}}, "dielectric_response": {"method": "Perturbation theory in r²SCAN+rVV10 by our DFT code, on one shifted k-point, with the ions' part from the harmonic modes at Γ. One soft mode can dominate that part in a cell.", "known_error": "These weren't checked against measurements, and defect levels in a quenched cell's gap can inflate them. In 99 chalcogenide cells the electronic constant was a median 6% above that of a method in VASP, and the static one 9%.", "electronic_dielectric_constant": 8.0, "static_dielectric_constant": 12.0, "mean_born_charges_e": {"As": -0.52, "Ge": 1.72, "Se": -1.47, "Si": 1.72}}, "run_times": ["r²SCAN+rVV10 relaxation, perturbation theory with a field and Allen–Feldman sums in our DFT code (97 atoms): 707 s on 16 vCPUs (AMD EPYC)."]}